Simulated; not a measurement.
{"formula": "Cs2TcCl5F", "space_group": "I4mm", "property": "Bader charges", "method": {"name": "r²SCAN+rVV10, with Bader's analysis of the density", "program": "our DFT code", "known_error": "In our tests on over 100 crystals, our DFT code's and VASP's mean charges of an element differed by 0.01 e in the median, and by about 0.3 e at most, in perchlorates, where our DFT code's match a calculation with all the electrons."}, "notes": ["A Bader charge is not an oxidation state: in a salt it's usually smaller, and in an alloy it also counts how the atoms share the space.", "Our own script averages the atoms' charges, and gives any maximum of the density on a bond between two like atoms of a non-metal or metalloid to those atoms.", "The remaining notes are on the crystal's structure and ground state.", "Without a U, the gap in r²SCAN+rVV10 of a compound with moments on an open d shell can be several times too narrow.", "r²SCAN+rVV10 can choose the wrong magnetic order, or give one to a crystal that really has none."], "values": {"mean_charges_e": {"Cs": 0.88, "Tc": 1.85, "Cl": -0.59, "F": -0.67}, "mean_basin_volumes_Å3": {"Cs": 35.9, "Tc": 11.9, "Cl": 29.8, "F": 18.3}}, "structure": {"cell": {"a": 7.064, "c": 10.214}, "sites": [["Cs", "4b", 0, 0.5, 0], ["Tc", "2a", 0, 0, 0.2494], ["Cl", "2a", 0, 0, 0.0178], ["Cl", "8c", 0.2369, 0.2369, 0.2514], ["F", "2a", 0, 0, 0.4391]], "relaxed_in": "r²SCAN+rVV10", "starting_structure": "a calculated one from the Alexandria database"}, "ground_state": {"method": "r²SCAN+rVV10", "program": "our DFT code", "energy_above_hull_meV_per_atom": 22, "magnetic_order": "antiferromagnetic"}, "run_times": {"this_property": ["Our DFT code, r²SCAN+rVV10 single point with Bader charges (18 atoms, 72 k-points, spin-polarised): 41 s on 16 vCPUs (Intel Xeon)."]}}